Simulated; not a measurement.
{"series": "Mg on Ge's site in different crystals, at a charge of −2, as a scatterer of heat", "what_changes": "the host, in order of its own conductivity", "about": "These values are gathered from the members' own records, and the series may have further members that aren't given here. A pair of members is compared in the methods that have both. The methods disagree on it if two put it in opposite orders, each by more than any stated margin, and it's otherwise too close to tell if one is within that margin. Signs are counted likewise. A percentage is null where the mean size is within the margin. Agreement between methods doesn't show that they're right.", "quantities": [{"quantity": "the thermal resistivity that 1e20 defects per cm³ add at 300 K, in m K/kW", "methods_and_checks": ["Each value is from VASP's force constants in that method, our T-matrix for one defect, and phono3py's Boltzmann equation, with our own sum over the three lowest branches. HSE06 and PBEsol take part of their force constants from r²SCAN, so the three aren't independent. Scattering by free carriers is left out, and for dopants that give them the measured added resistivity is typically four times r²SCAN's. For other impurities r²SCAN's is typically off by a factor of 1.6, either way. Both missed our pass mark of 1.5. Defects nearly always lower the conductivity, so the tally of signs says little here."], "members": [{"member": "Ge", "r²SCAN": 12.5, "HSE06": 12.0, "PBEsol": 17.0}, {"member": "ordered SiGe", "r²SCAN": 10.8, "HSE06": 10.2, "PBEsol": 12.9}], "agreement": {"all methods": {"on_each_member's_sign": {"agree": 2, "disagree": 0}, "on_each_pair's_order": {"agree": 1, "disagree": 0}}, "HSE06 against r²SCAN": {"on_each_member's_sign": {"agree": 2, "disagree": 0}, "on_each_pair's_order": {"agree": 1, "disagree": 0}, "mean_difference": -0.55, "mean_absolute_difference_as_percent_of_the_mean_size": 4.7, "mean_absolute_difference_in_changes_between_members_as_percent_of_their_mean_size": 5.9}, "PBEsol against r²SCAN": {"on_each_member's_sign": {"agree": 2, "disagree": 0}, "on_each_pair's_order": {"agree": 1, "disagree": 0}, "mean_difference": 3.3, "mean_absolute_difference_as_percent_of_the_mean_size": 28.3, "mean_absolute_difference_in_changes_between_members_as_percent_of_their_mean_size": 141.2}}}, {"quantity": "the fall in the conductivity, as a mean over directions, at 300 K with 1e20 defects per cm³, in per cent", "methods_and_checks": ["Each value is from VASP's force constants in that method, our T-matrix for one defect, and phono3py's Boltzmann equation, with our own sum over the three lowest branches. HSE06 and PBEsol take part of their force constants from r²SCAN, so the three aren't independent. Scattering by free carriers is left out, and for dopants that give them the measured added resistivity is typically four times r²SCAN's. For other impurities r²SCAN's is typically off by a factor of 1.6, either way. Both missed our pass mark of 1.5. Defects nearly always lower the conductivity, so the tally of signs says little here."], "members": [{"member": "Ge", "r²SCAN": 42.0, "HSE06": 43.4, "PBEsol": 45.2}, {"member": "ordered SiGe", "r²SCAN": 57.9, "HSE06": 57.6, "PBEsol": 58.0}], "agreement": {"margin": 1.0, "all methods": {"on_each_member's_sign": {"agree": 2, "disagree": 0}, "on_each_pair's_order": {"agree": 1, "disagree": 0}}, "HSE06 against r²SCAN": {"on_each_member's_sign": {"agree": 2, "disagree": 0}, "on_each_pair's_order": {"agree": 1, "disagree": 0}, "mean_difference": 0.55, "mean_absolute_difference_as_percent_of_the_mean_size": 1.7, "mean_absolute_difference_in_changes_between_members_as_percent_of_their_mean_size": 10.7}, "PBEsol against r²SCAN": {"on_each_member's_sign": {"agree": 2, "disagree": 0}, "on_each_pair's_order": {"agree": 1, "disagree": 0}, "mean_difference": 1.65, "mean_absolute_difference_as_percent_of_the_mean_size": 3.3, "mean_absolute_difference_in_changes_between_members_as_percent_of_their_mean_size": 19.5}}}, {"quantity": "the guest's mean stiffness against being moved alone, as a change in per cent from that of the atom that it replaces", "methods_and_checks": ["Each value is from VASP's force constants in that method, our T-matrix for one defect, and phono3py's Boltzmann equation, with our own sum over the three lowest branches. HSE06 and PBEsol take part of their force constants from r²SCAN, so the three aren't independent. Scattering by free carriers is left out, and for dopants that give them the measured added resistivity is typically four times r²SCAN's. For other impurities r²SCAN's is typically off by a factor of 1.6, either way. Both missed our pass mark of 1.5."], "members": [{"member": "Ge", "r²SCAN": -27.0, "HSE06": -30.0, "PBEsol": -28.0}, {"member": "ordered SiGe", "r²SCAN": -29.0, "HSE06": -32.0, "PBEsol": -30.0}], "agreement": {"margin": 2.0, "all methods": {"on_each_member's_sign": {"agree": 2, "disagree": 0}, "on_each_pair's_order": {"agree": 0, "disagree": 0, "too_close_to_tell": 1}}, "HSE06 against r²SCAN": {"on_each_member's_sign": {"agree": 2, "disagree": 0}, "on_each_pair's_order": {"agree": 0, "disagree": 0, "too_close_to_tell": 1}, "mean_difference": -3.0, "mean_absolute_difference_as_percent_of_the_mean_size": 10.7, "mean_absolute_difference_in_changes_between_members_as_percent_of_their_mean_size": null}, "PBEsol against r²SCAN": {"on_each_member's_sign": {"agree": 2, "disagree": 0}, "on_each_pair's_order": {"agree": 0, "disagree": 0, "too_close_to_tell": 1}, "mean_difference": -1.0, "mean_absolute_difference_as_percent_of_the_mean_size": 3.6, "mean_absolute_difference_in_changes_between_members_as_percent_of_their_mean_size": null}}}]}